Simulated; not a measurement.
{"formula": "BaAgSb", "space_group": "R3m", "property": "effective masses", "method": {"name": "r²SCAN+rVV10 without spin–orbit coupling or phonons, as the bare bands' conductivity masses, averaged over each edge's carriers at 300 K", "program": "The DFT code and BoltzTraP2 26.3.1"}, "notes": ["A carrier's mass is the harmonic mean over directions.", "The distance to the next band is the least at one k-point, among the states within 0.1 eV of the edge.", "Spin–orbit coupling on its heavy atoms can change the masses markedly.", "Spin–orbit coupling splits a degenerate valence top, and can make the holes' density-of-states mass lighter.", "Coordinates of k are in the reciprocal axes of the conventional cell.", "The remaining notes are on the crystal's structure and ground state.", "With spin–orbit coupling a gap in r²SCAN+rVV10 is usually too narrow, so it needn't be nearer the real one than the gap without."], "caution": "Some of these results are doubtful; see the notes after them.", "structure": {"cell": {"a": 4.825, "c": 28.821}, "sites": [["Ba", "3a", 0, 0, 0], ["Ba", "3a", 0, 0, 0.1615], ["Ag", "3a", 0, 0, 0.2689], ["Ag", "3a", 0, 0, 0.7489], ["Sb", "3a", 0, 0, 0.4143], ["Sb", "3a", 0, 0, 0.5854]], "relaxed_in": "r²SCAN+rVV10", "starting_structure": "a calculated one from the Alexandria database"}, "values": {"electron_mass_mₑ": 0.78, "electron_masses_by_direction_mₑ": {"in the ab plane": 0.64, "along c": 1.4}, "electron_density_of_states_mass_mₑ": 1.8, "effective_density_of_conduction_states_at_300_K_per_cm3": 6e+19, "conduction_bottom_at": "zone-boundary point k = (0.5, 0, 0.5)", "distance_to_the_next_conduction_band_eV": 0.44, "hole_mass_mₑ": 0.26, "hole_masses_by_direction_mₑ": {"in the ab plane": 0.19, "along c": 1.5}, "hole_density_of_states_mass_mₑ": 0.55, "effective_density_of_valence_states_at_300_K_per_cm3": 1e+19, "valence_top_at": "zone-boundary point k = (0, 0, 1.5)", "distance_to_the_next_valence_band_eV": 0.0}, "ground_state": {"method": "r²SCAN+rVV10", "program": "dft", "energy_above_hull_meV_per_atom": 105, "magnetic_order": "none"}, "notes_on_the_results": {"notes": ["Two bands meet at the valence top, to within 5 meV.", "The gap of these bands, 0.15 eV, is well under HSE06's with spin–orbit coupling, 0.26, so a light band's mass is probably too light.", "The remaining notes are on the crystal's structure and ground state.", "The crystal's relaxation began in space group Cm with 6 atoms in the primitive cell, and ended within 0.03 Å of the higher symmetry of space group R3m.", "The crystal lies 105 meV per atom above another structure of this formula, one from the Materials Project in space group P6_3/mmc.", "In r²SCAN+rVV10, a gap as narrow as this crystal's is often half the real one, or less.", "Spin–orbit coupling takes the ground state's density of states at the Fermi level from 0.00 to 0.02 per eV per atom."], "on_the_method": {"known_error": "These bands' gap is far from HSE06's, which our tests don't cover, and a light band's mass can then be off by a factor of two or more."}}, "run_times": {"this_property": ["r²SCAN+rVV10 single point with band energies, 5 runs (6 atoms, 144 k-points): from 9 s (bands at 258 k-points) to 25 s (bands at 320 k-points) on 16 vCPUs, summing to 84 s.", "BoltzTraP2, band interpolation and Boltzmann transport (6 atoms, 4 bands, 581 irreducible k-points): 5 s on 4 vCPUs (AMD EPYC).", "Together these used 23 vCPU-minutes."]}}